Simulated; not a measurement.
{"formula": "Ni7AlSb2P2", "space_group": "I4/mmm", "property": "Mössbauer parameters", "of": {"nucleus": "121Sb"}, "method": {"name": "r²SCAN", "program": "dft", "known_error": "In our tests its isomer shifts missed 16 measured ones by 0.5 mm/s on average, and its quadrupole couplings missed 83 measured ones of various elements, three of them Sb's, by 10% in the median."}, "notes": ["The parameters are for atoms at rest. Velocities are for the γ ray of 37.13 keV. The coupling is eQVzz, for the ground level's tabulated quadrupole moment Q of −543 mb (Stone, IAEA, INDC(NDS)-0833, 2021).", "The isomer shift is against InSb, from the density at the nucleus by a straight line that is fitted to the measured shifts of 16 sites. In our tests that line put InSb itself at +0.47 mm/s, and not at zero. How well it ranks similar crystals hasn't been tested.", "Spin–orbit coupling is left out, which can move the gradients at and beside Sb. In our tests it moved some heavy elements' by next to nothing, and Bi's in Bi₂Se₃ by over half."], "structure": {"cell": {"a": 3.564, "c": 27.24}, "sites": [["Ni", "2a", 0, 0, 0], ["Ni", "4e", 0, 0, 0.1924], ["Ni", "8g", 0, 0.5, 0.0654], ["Al", "2b", 0, 0, 0.5], ["Sb", "4e", 0, 0, 0.2894], ["P", "4e", 0, 0, 0.1118]], "relaxed_in": "r²SCAN", "starting_structure": "a calculated one from the Alexandria database"}, "values": {"sites": {"Sb": {"isomer_shift_mm_per_s": -0.66, "quadrupole_coupling_mm_per_s": -2.21, "Vzz_1e21_V_per_m2": 5.03, "asymmetry": 0, "Vzz_axis": "along c (towards a neighbouring Ni)"}}}, "ground_state": {"method": "r²SCAN", "program": "dft", "energy_above_hull_meV_per_atom": 89, "magnetic_order": "none"}, "notes_on_the_results": {"notes": ["By Löwdin's projections, Sb's valence shell holds 1.75 s and 3.34 p electrons, of which the p orbital along the axis of Vzz holds 1.08 electrons, and the two across it 1.13 each on average. These counts move charge from anions to cations, so they compare only between sites with like neighbours, and to about 0.03 electron. In our tests an imbalance of under 0.2 electron followed the gradient poorly. In a few test crystals an s electron was worth about −19 mm/s of shift, and a p electron +1."]}, "run_times": {"this_property": ["r²SCAN single point with electric field gradients (12 atoms, 1,323 k-points): 34 s on 16 vCPUs (Intel Xeon).", "r²SCAN single point with electric field gradients (12 atoms, 512 k-points): 42 s on 4 vCPUs (Intel Xeon).", "r²SCAN single point (12 atoms, 512 k-points): 61 s on 4 vCPUs (Intel Xeon).", "Together these used 16 vCPU-minutes."]}}